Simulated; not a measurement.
{"formula": "Hf3Zn3N", "space_group": "Fd-3m", "property": "dilute substitutional solute", "of": {"solute": "Al"}, "method": {"name": "r²SCAN supercell, relaxed in a fixed cell and corrected for its strain", "program": "dft", "known_error": "In pure non-magnetic metals, plain r²SCAN missed 22 measured heats of solution by 0.13 eV on average and up to 0.5, 32 changes of volume by 0.6 Å³ and up to 3.8, with transition metals' the worst, and 18 bindings with a vacancy by 0.07 eV and up to 0.2, and all three heats at saturation were 0.3 to 0.7 eV too high; no compound was checked."}, "notes": ["One atom of Al took the place of one of Zn or Hf or N in a supercell of 56 atoms that repeats every 8.4 Å, and the atoms were relaxed in the fixed cell. Each of four unlike sites was calculated.", "An element's sites are numbered in the order in which the structure lists them.", "The values leave out spin–orbit coupling."], "values": {"replaces": "Zn", "site": ["Zn", "32e", 0.2065, 0.2065, 0.2065], "heat_of_solution_from_its_element_eV": -0.69, "chemical_potential_of_the_replaced_atom_for_that_heat_from_its_element_eV": -0.34, "heat_of_solution_at_saturation_eV": -0.04, "change_of_volume_Å3_per_solute_atom": 1.6}, "structure": {"origin_choice": 2, "cell": {"a": 11.941}, "sites": [["Hf", "48f", 0.4385, 0.125, 0.125], ["Zn", "16c", 0, 0, 0], ["Zn", "32e", 0.2065, 0.2065, 0.2065], ["N", "16d", 0.5, 0.5, 0.5]], "relaxed_in": "r²SCAN", "starting_structure": "a calculated one from the Materials Project"}, "ground_state": {"method": "r²SCAN", "program": "dft", "energy_above_hull_meV_per_atom": 0, "magnetic_order": "none"}, "notes_on_the_results": {"notes": ["Its heat of solution on Zn2 is −0.69 eV, counted from fcc Al (space group Fm-3m), so dissolving it gives off heat. That is for the growth of the host that favours the solute most, with a chemical potential, counted from the element at 0 K, of −0.34 eV for Zn, in equilibrium with solid Hf₃ZnN from the Materials Project. The heat would be −0.65 eV on Zn1, 0.82 eV on Hf and 2.94 eV on N, in the growth that favours each. So those differences needn't be site preferences. The Al prefers the site of Zn2 to that of Hf by 2.07 eV where the host is grown poorest in Zn, the site of Zn2 to that of Hf by 1.26 eV where it is poorest in Hf, and the site of Zn2 to that of Hf by 2.06 eV where it is poorest in N. At saturation the heat on Zn2 is −0.04 eV, with chemical potentials, counted from the elements at 0 K, of −0.63 eV for Al and −0.32 eV for Zn, in equilibrium with solid HfN from OQMD, solid Hf₃AlN from the Materials Project and solid Hf₂ZnAl₃ from the Materials Project. That heat depends on how stable solid HfN really is, for which only a predicted structure was used. With little or no cost even then, it may dissolve far beyond the dilute limit, or form a compound that isn't listed.", "With the Al on Zn2, relaxing moves the nearest atoms: 6 Zn by 0.01 Å outwards; 3 Hf by 0.02 Å inwards. The Al ends 0.02 Å off the site, and as nearest neighbours has 6 Zn at 2.58 to 2.75 Å and 3 Hf at 2.85 Å. By the cell's stress and the host's bulk modulus, each atom of Al would swell the crystal by 1.6 Å³, or 10% of a mean atom's volume. This state has no moments, and no run started with one on the solute.", "On Zn1 the Al would change the volume by +1.9 Å³, and has 6 Zn at 2.60 Å and 6 Hf at 3.10 Å. On Hf it would change the volume by −3.4 Å³, and has 2 N at 2.14 Å. On N it would change the volume by +20.2 Å³, and has 6 Hf at 2.50 Å.", "No site between the atoms was calculated. Each cell was relaxed again after the Al had been pushed 0.3 Å off its place, so that no symmetry could hold it. That gained no more than 0.02 eV. A lower form may still have been missed. Zero-point motion and the entropy of vibrations are left out."]}, "run_times": {"this_property": ["Choice of a supercell: 2 s on 16 vCPUs (AMD EPYC).", "r²SCAN single point, 7 runs: from 18 s (28 atoms, 400 k-points) to 4.5 min (56 atoms, 200 k-points) on 16 vCPUs, summing to 15 min.", "r²SCAN relaxation in a fixed cell, 12 runs (56 atoms, 25 k-points): from 31 s (4 steps) to 1.9 min (5 steps) on 16 vCPUs (AMD EPYC), summing to 13 min.", "Together these used 7.5 vCPU-hours.", "Its runs, timed or not, include those on the perfect crystal, but not any shared ones behind its elements' energies and its competing phases."]}}